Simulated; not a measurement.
{"formula": "Sr5O(PO4)3", "space_group": "P6_3/m", "property": "electronic permittivity and Born charges", "method": {"name": "HSE06 perturbation theory, with the ions held, on the structure from r²SCAN, in its magnetic order", "program": "dft", "known_error": "In our tests of HSE06 on 15 magnetic insulators, beside four in which it gave no value or didn't finish, the electronic permittivity was typically 6% from the measured one, and no crystal's mean error was much over 10%, except in two compounds of Eu, whose values were 20 and 51% too high."}, "notes": ["The indices and the reflectance, at normal incidence, hold well below the gap and above the vibrations, and the polarisability is by Clausius and Mossotti's relation. A single permittivity is a mean over directions, and the single index and the reflectance follow from the mean electronic permittivity. The principal indices are listed lowest first, and the birefringence is their spread.", "Tensors have x along a and y in the plane of a and b, and a Born tensor is that of the atom at its site's listed position, with a row for each direction of the field. An element's sites are numbered in the structure's order.", "The structure's stability wasn't tested in HSE06.", "The remaining notes are on the crystal's structure and ground state.", "Where the moments lie on non-metals, the gap in r²SCAN can be far narrower than a hybrid functional's.", "r²SCAN can choose the wrong magnetic order, or give one to a crystal that really has none."], "values": {"electronic_permittivity": 2.66, "refractive_index": 1.63, "principal_refractive_indices": [1.619, 1.637, 1.637], "birefringence": 0.018, "reflectance_below_the_gap": 0.058, "electronic_polarisability_Å3_per_formula_unit": 25.7, "electronic_permittivity_tensor": [[2.68, 0, 0], [0, 2.68, 0], [0, 0, 2.62]], "born_charges_e": [{"site": "Sr1", "mean": 2.48, "tensor": [[2.43, -0.05, 0], [0.05, 2.43, 0], [0, 0, 2.59]]}, {"site": "Sr2", "mean": 2.49, "tensor": [[2.61, 0.06, 0], [0.03, 2.39, 0], [0, 0, 2.47]]}, {"site": "P", "mean": 3.28, "tensor": [[3.46, -0.16, 0], [-0.24, 3.22, 0], [0, 0, 3.15]]}, {"site": "O1", "mean": -1.15, "tensor": [[-1.38, 0.04, 0], [-0.04, -1.38, 0], [0, 0, -0.69]]}, {"site": "O2", "mean": -1.81, "tensor": [[-2.52, -0.41, 0], [-0.44, -1.5, 0], [0, 0, -1.41]]}, {"site": "O3", "mean": -1.76, "tensor": [[-2.18, 0.35, 0], [0.38, -1.76, 0], [0, 0, -1.33]]}, {"site": "O4", "mean": -1.74, "tensor": [[-1.6, 0.1, 0.32], [0.13, -1.41, -0.27], [0.32, -0.26, -2.19]]}]}, "structure": {"cell": {"a": 9.789, "c": 7.291}, "sites": [["Sr", "4f", "1/3", "2/3", 0.0002], ["Sr", "6h", 0.0143, 0.2606, 0.25], ["P", "6h", 0.401, 0.3669, 0.25], ["O", "2a", 0, 0, 0.25], ["O", "6h", 0.1463, 0.6658, 0.25], ["O", "6h", 0.5388, 0.1221, 0.25], ["O", "12i", 0.0862, 0.3468, 0.5784]], "relaxed_in": "r²SCAN", "starting_structure": "a calculated one from the Alexandria database"}, "ground_state": {"method": "r²SCAN", "program": "dft", "energy_above_hull_meV_per_atom": 23, "magnetic_order": "antiferromagnetic"}, "run_times": {"this_property": ["HSE06 single point (42 atoms, 12 k-points, spin-polarised): 2.5 min on 16 vCPUs (Intel Xeon).", "HSE06 DFPT permittivity and Born charges with their ground state (42 atoms, 12 k-points, further k-points of its own for the field's response, spin-polarised): 11 min on 32 vCPUs (Intel Xeon).", "Together these used 6.6 vCPU-hours."]}}